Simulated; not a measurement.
{"formula": "TiNi3Al2", "space_group": "P-3m1", "property": "plasma frequency and Fermi velocity", "method": {"name": "r²SCAN", "program": "The DFT code and BoltzTraP2 26.3.1", "known_error": "In our tests on 28 metals, its plasma frequencies missed the measured ones by 13% in the median and were mostly too high, most of all in the magnets Fe and FeSn, at 1.7 and 2.6 times the measured."}, "notes": ["BoltzTraP2 interpolated the bands from 362 irreducible k-points. The sums over the Fermi surface are at 300 K, without spin–orbit coupling. The plasma frequency is Drude's, unscreened. All electrons are taken to have one mean free path λ, which isn't calculated. Correlations that make electrons heavier are left out."], "structure": {"cell": {"a": 4.105, "c": 10.077}, "sites": [["Ti", "2d", "1/3", "2/3", 0.1654], ["Ni", "2c", 0, 0, 0.2516], ["Ni", "2d", "1/3", "2/3", 0.4161], ["Ni", "2d", "1/3", "2/3", 0.9089], ["Al", "1a", 0, 0, 0], ["Al", "1b", 0, 0, 0.5], ["Al", "2d", "1/3", "2/3", 0.6627]], "relaxed_in": "r²SCAN", "starting_structure": "a calculated one from the Alexandria database"}, "values": {"plasma_frequency_eV": 3.27, "rms_fermi_velocity_1e5_m_per_s": 3.05, "resistivity_times_mean_free_path_1e-16_ohm_m2": 15.7, "lowest_plasma_frequency_eV": 3.18, "highest_plasma_frequency_eV": 3.32, "resistivity_times_mean_free_path_along_best_axis_1e-16_ohm_m2": 15.0, "resistivity_times_mean_free_path_along_worst_axis_1e-16_ohm_m2": 17.2}, "ground_state": {"method": "r²SCAN", "program": "dft", "energy_above_hull_meV_per_atom": 11, "magnetic_order": "none"}, "notes_on_the_results": {"notes": ["The plasma frequency is 3.32 eV in the ab plane and 3.18 along c, with a root mean square of 3.27. On their own k-mesh, these sums have 0.54 states per eV and atom at the Fermi level.", "The resistivity times λ is 15.0 × 10⁻¹⁶ Ω m² in the ab plane and 17.2 along c, with a harmonic mean of 15.7."]}, "run_times": {"this_property": ["r²SCAN single point with band energies (12 atoms, 400 k-points, bands at 68 k-points): 17 s on 4 vCPUs (AMD EPYC).", "r²SCAN single point with band energies, 4 runs (12 atoms, 400 k-points): from 10 s (bands at 183 k-points) to 18 s (bands at 320 k-points) on 16 vCPUs (AMD EPYC), summing to 59 s.", "BoltzTraP2, band interpolation and Boltzmann transport, 3 runs (12 atoms, 7 bands): from 3 s (68 irreducible k-points) to 4 s (362 irreducible k-points) on 4 vCPUs (AMD EPYC), summing to 10 s.", "Together these used 18 vCPU-minutes."]}}